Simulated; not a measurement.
{"formula": "K2UBr6", "space_group": "P-31m", "property": "one free layer's structure and bands, and the energy to peel it off the crystal", "method": {"name": "r²SCAN+rVV10, with HSE06 for the gap that is marked so", "program": "dft", "known_error": "Layers with moments or a Hubbard U are all but untested against measurement, and in our tests of r²SCAN+rVV10 on others its exfoliation energies lay within the wide scatter of measurements for three crystals and 35% under the one measurement for a fourth, the gaps of 11 monolayers were on average a fifth narrower than tunnelling spectra give on a substrate (which itself narrows them), and the ionisation energies of three dichalcogenides were within 0.15 eV of the usual values on a substrate, so that with the narrow gaps their affinities came out 0.4 to 0.6 eV too large, while wide-gap BN's ionisation energy was 1.5 eV too small. Those tests were all without HSE06."}, "notes": ["The f electrons may fill other orbitals in each run in HSE06 or with spin–orbit coupling, which isn't checked, so those gaps are less sure.", "The layer's other figures leave out spin–orbit coupling.", "The free layer keeps the order of spins that it has within the crystal, and no other was tried.", "The shortest contact between the crystal's layers is Br–Br.", "The layer was relaxed with about 14 Å of vacuum between its images, keeping its symmetry, and wasn't tested for distortions or unstable vibrations. Its cell is converged to about 0.3% by its stress, with any steps made between relaxations in fixed cells.", "The space group and the ground state are the bulk crystal's, as are the sizes of the errors in the later notes, though their warnings about the method hold for the layer too.", "The remaining notes are on the crystal's structure and ground state.", "A partly filled 5f shell has several states in r²SCAN, and a calculation can end in one that is up to 0.1 eV per atom above the lowest, with another gap and another ranking of the magnetic orders.", "The ground state's moments on uranium are the spins alone, without the orbital moments that spin–orbit coupling brings. The real moments on uranium, and their order, may be quite different, or they may vanish.", "r²SCAN puts the filled 5f levels of uranium too high and the empty ones too low, so the real gap may be much wider than r²SCAN's, as it was by 1.5 to 2 eV in our tests of three dioxides.", "The ground state's two gaps alone don't show whether spin–orbit coupling has inverted the bands.", "With spin–orbit coupling a gap in r²SCAN+rVV10 is usually too narrow, unless the bands are inverted, so it needn't be nearer the real one than the gap without.", "r²SCAN+rVV10 can choose the wrong magnetic order, or give one to a crystal that really has none."], "caution": "Some of these results are doubtful; see the notes after them.", "structure": {"free_layer": {"layer_group_in_its_standard_setting": "p-31m", "cell": {"a": 7.964, "b": 7.964, "gamma": 120.0}, "columns": ["element", "x", "y", "height_Å", "moment_within_its_sphere_μB"], "atoms": [["K", 0.3333, 0.6667, 0.0, 0.0], ["K", 0.6667, 0.3333, 0.0, 0.0], ["U", 0.0, 0.0, 0.0, 1.96], ["Br", 0.0, 0.2867, -1.603, -0.02], ["Br", 0.2867, 0.0, -1.603, -0.02], ["Br", 0.7133, 0.7133, -1.603, -0.02], ["Br", 0.0, 0.7133, 1.603, -0.02], ["Br", 0.2867, 0.2867, 1.603, -0.02], ["Br", 0.7133, 0.0, 1.603, -0.02]], "relaxed_in": "r²SCAN+rVV10"}, "bulk_crystal": {"cell": {"a": 7.924, "c": 6.39}, "sites": [["K", "2c", "1/3", "2/3", 0], ["U", "1a", 0, 0, 0], ["Br", "6k", 0.2883, 0, 0.2508]], "relaxed_in": "r²SCAN+rVV10", "starting_structure": "a calculated one, made by putting other elements into a structure from the Materials Project or the Crystallography Open Database and relaxing it with the learned potential PET-OMat"}}, "values": {"exfoliation_energy_meV_per_Å2": 7.2, "exfoliation_energy_meV_per_atom": 44, "exfoliation_energy_from_a_better_stacking_meV_per_Å2": 8.4, "layer_band_gap_eV": 1.11, "layer_gap_is_direct": null, "layer_least_direct_gap_within_one_spin_eV": 1.11, "layer_least_direct_gap_at": "M", "layer_band_gap_hse06_eV": 3.18, "layer_ionisation_energy_eV": 6.14, "layer_electron_affinity_eV": 5.04, "layer_magnetic_order": "ferromagnetic", "layer_net_moment_μB_per_formula_unit": 2.0, "layer_thickness_between_outermost_nuclei_Å": 3.21, "layer_strain_when_freed_percent": 0.5, "layer_spacing_in_the_crystal_Å": 6.39, "shortest_contact_between_layers_Å": 3.92}, "ground_state": {"method": "r²SCAN+rVV10", "program": "dft", "energy_above_hull_meV_per_atom": 49, "magnetic_order": "ferromagnetic", "kind_of_order_is_decided_in_this_method": false}, "notes_on_the_results": {"notes": ["By an estimate from runs of rigid layers, the crystal would gain 1.2 meV/Å² by sliding its layers to another stacking.", "The layer's gap comes out indirect, with its valence top at K and its conduction bottom at M, but by under 0.1 eV, too little for the method to settle.", "In HSE06, by the DFT code, at the same positions and without spin–orbit coupling, the layer's gap is 3.18 eV. The crystal's gap in HSE06 is 3.10 eV.", "In the DFT code's r²SCAN+rVV10, the layer's gap is 0.33 eV with spin–orbit coupling and 1.11 eV without. The run with the coupling was started with the spins along the layer's normal.", "The layer keeps about the crystal's gap, which suggests that its f electrons fill the same orbitals. If they don't, the exfoliation energy may be far off.", "The remaining notes are on the crystal's structure and ground state.", "The crystal lies 49 meV per atom above another structure of this formula, one from Alexandria in space group P2_1/c.", "The magnetic order is undecided, since the lowest states are too close to rank with confidence.", "The gap depends on the order: in r²SCAN+rVV10 and on the same k-points, another state, with opposed spins and no net moment, has a gap that is 0.06 eV wider."]}, "run_times": {"this_property": ["r²SCAN+rVV10 single point, 9 runs (9 atoms, spin-polarised): from 10 s to 34 s (both of those: 45 k-points) on 4 vCPUs, summing to 3.4 min.", "r²SCAN+rVV10 relaxation in a fixed cell, 3 runs (9 atoms, 9 k-points, spin-polarised, cell with vacuum, 4 steps): 8 to 14 s each on 16 vCPUs (AMD EPYC), summing to 33 s.", "r²SCAN+rVV10 single point with band energies, 5 runs (9 atoms, spin-polarised, cell with vacuum): from 11 s (12 k-points, bands at 12 k-points) to 26 s (9 k-points, bands at 32 k-points) on 16 vCPUs, summing to 86 s.", "HSE06 single point with band energies, 2 runs (9 atoms, 12 k-points, bands at 1 k-point, spin-polarised, cell with vacuum): 2.8 to 4.3 min each on 32 vCPUs (Intel Xeon).", "HSE06 single point with band energies, 2 runs (9 atoms, 24 k-points, bands at 1 k-point, spin-polarised): 87 s to 1.7 min each on 16 vCPUs (AMD EPYC).", "PBEsol+U single point, 4 runs (9 atoms, spin-polarised): from 6 s to 10 s (both of those: 4 k-points, cell with vacuum) on 4 vCPUs (AMD EPYC), summing to 33 s.", "PBEsol+U search for the lowest filling of the orbitals, 2 runs (9 atoms, spin-polarised, light settings): 19 s (12 k-points) and 42 s (4 k-points, cell with vacuum) on 4 vCPUs.", "r²SCAN+rVV10+SOC single point with band energies, 2 runs (9 atoms, 12 k-points, cell with vacuum): 2.0 min (with a search for the band edges over many further k-points) and 2.3 min (bands at 12 k-points) on 16 vCPUs.", "Together these used 6.6 vCPU-hours."]}}